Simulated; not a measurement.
{"formula": "TiNi", "space_group": "Pm-3m", "property": "relaxed structure and ground state", "method": {"name": "r²SCAN", "program": "VASP 6.6.1", "in_general": "The crystal is relaxed with density functional theory in VASP, a plane-wave PAW code, using r²SCAN, a meta-GGA functional, with spin. DFT starts from a learned potential's guess (PET-MAD or PET-OMat) where that lies near the starting structure, and from the starting structure too where the guess goes far. A few collinear magnetic orders are tried wherever a moment survives, and the relaxation keeps the starting symmetry unless such an order lowers it. All this is at 0 K, for perfectly ordered crystals, without zero-point energy, spin–orbit coupling, a Hubbard U or long-range dispersion forces. VASP gives the energies, forces and stresses, and our own optimiser moves the atoms and the cell, with the stress corrected for the finite cutoff."}, "values": {"volume_Å3_per_atom": 13.34, "density_g_per_cm3": 6.63, "formation_energy_eV_per_atom": -0.329, "cohesive_energy_eV_per_atom": 4.98, "band_gap_eV": 0.0, "magnetic_order": "none"}, "structure": {"cell": {"a": 2.988}, "sites": [["Ti", "1a", 0, 0, 0], ["Ni", "1b", 0.5, 0.5, 0.5]], "relaxed_in": "r²SCAN", "starting_structure": "a calculated one from the Materials Project", "before_relaxation": {"space_group": "Pm-3m", "cell": {"a": 2.988}, "sites": [["Ti", "1a", 0, 0, 0], ["Ni", "1b", 0.5, 0.5, 0.5]]}}, "notes_on_the_results": {"notes": ["Relaxed TiNi: space group Pm-3m, 2 atoms in the primitive cell, 13.34 Å³ per atom, 6.63 g/cm³", "Neighbours: Ti has 8 Ni at 2.59 Å and 6 Ti at 2.99 Å. Ni has 8 Ti at 2.59 Å and 6 Ni at 2.99 Å.", "Formation energy: −0.329 eV per atom, from ω-Ti (space group P6/mmm, lower in r²SCAN than its usual form) and ferromagnetic fcc Ni (space group Fm-3m).", "Cohesive energy: 4.98 eV per atom, from free atoms. The elements' own are Ti 4.67, Ni 4.63. These all leave out spin–orbit coupling, which usually lowers a free atom's energy more than a bound one's, and so would probably lower the crystal's cohesive energy by up to about 0.06 eV per atom.", "Magnetism: no moments.", "This is the lowest state found from six collinear starts. On the structure relaxed from parallel spins, rougher runs with fewer k-points give the states these energies in meV per Ti: parallel, −0.7; no moments, 0. The differences below zero are too small for those runs to tell, and weren't followed up.", "Band gap (r²SCAN): none, so it is a metal. The density of states at the Fermi level, averaged over about 0.1 eV, is 1.22 per eV per atom."]}, "run_times": {"this_calculation": ["VASP, r²SCAN single point, 13 runs (light settings): from 28 s (2 atoms, 256 k-points, spin-polarised) to 8.6 min (4 atoms, 1,024 k-points, spin-polarised) on 4 vCPUs (AMD EPYC), summing to 29 min.", "The learned potential PET-OMat, finite-difference Hessian to precondition DFT's relaxation, 5 runs (2 atoms): 7 to 10 s each on 4 vCPUs (AMD EPYC), summing to 43 s.", "VASP, r²SCAN relaxation, 3 runs (2 atoms, 2 steps): from 87 s (4,394 k-points) to 1.8 min (2,048 k-points, spin-polarised) on 4 vCPUs (AMD EPYC), summing to 5.0 min.", "VASP, r²SCAN relaxation, 2 runs (2 atoms, 4,394 k-points, spin-polarised, 2 steps): 84 s to 2.3 min each on 16 vCPUs (AMD EPYC).", "VASP, r²SCAN single point with band energies (2 atoms, 1,458 k-points, bands at 146 k-points): 45 s on 4 vCPUs (AMD EPYC).", "Together these used 3.3 vCPU-hours."]}}